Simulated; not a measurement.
{"formula": "YIrSn3", "space_group": "I4mm", "property": "optical response and colour of a metal", "method": {"name": "r²SCAN", "program": "dft", "known_error": "In our tests on 21 metals, its reflectance near 633 nm missed the measured one by 4 percentage points in the median, but by 19 to 28 in copper, TiN and AuAl₂, and in an earlier test by 38 in VN."}, "notes": ["The spectrum is that of independent particles, without local fields or spin–orbit coupling. The free electrons' damping isn't calculated, but taken as 0.1 eV. The transitions between bands are smeared by 0.1 eV, and their lifetimes, which would smooth peaks and dips, are left out.", "A reflectance is a flat surface's at normal incidence, and the colour is that of its mirror reflection in daylight. They and ε are means over polarisations. The film is free-standing and has that mean ε, and the sunlight is AM1.5G. The sphere is far smaller than the wavelength, and a value for a range is a mean over photon energy.", "The lowest plasmon is taken as the first energy at which ε₁ rises through zero with an ε₂ under 2, or under 5 if that zero is sharp. The strongest peak of energy loss can lie far higher. Over 8 eV ε₁ often grazes zero, so the plasmon can be many eV wide, and another zero could have counted. Its energy hasn't been tested against measurement."], "structure": {"cell": {"a": 4.742, "c": 10.924}, "sites": [["Y", "2a", 0, 0, 0], ["Ir", "2a", 0, 0, 0.324], ["Sn", "2a", 0, 0, 0.5544], ["Sn", "4b", 0, 0.5, 0.2287]], "relaxed_in": "r²SCAN", "starting_structure": "a guess, made by putting other elements into a known structure and scaling its cell"}, "values": {"unscreened_plasma_energy_of_free_electrons_eV": 3.19, "least_unscreened_plasma_energy_over_polarisations_eV": 3.13, "polarisation_of_plasmon_and_onset": "none, as they are those of the mean ε", "lowest_plasmon_eV": 14.43, "interband_onset_eV": null, "reflectance_percent": {"450 nm": 57, "550 nm": 57, "633 nm": 58, "650 nm": 59}, "permittivity_at_633_nm": {"ε1": 0.05, "ε2": 25}, "interband_ε2": {"0.5 eV": 27, "0.75 eV": 38, "1 eV": 32, "1.25 eV": 27, "1.5 eV": 42, "2 eV": 25, "3 eV": 17, "5 eV": 8.8}, "colour_CIELAB": {"L*": 80, "a*": 1, "b*": 0, "C*": 1}, "sunlight_absorbed_by_an_opaque_piece_percent": 42, "daylight_through_a_10_nm_film_percent": 19, "width_of_hyperbolic_range_eV": 0.0, "absorption_of_a_small_sphere_in_water_um2_per_um3": {"400 to 700 nm": 12, "700 to 1350 nm": 3.6}, "mean_interband_ε2_from_800_to_2500_nm": 33}, "ground_state": {"method": "r²SCAN", "program": "dft", "energy_above_hull_meV_per_atom": 209, "magnetic_order": "none"}, "notes_on_the_results": {"notes": ["The free electrons' plasma energy is 3.19 eV (3.1 across c and 3.3 along c). The mean ε₁ first rises through zero at 0.46 eV, but with an ε₂ of 36 that is too damped to count as a plasmon. The lowest zero that is sharp, or has little loss, is the plasmon at 14.43 eV.", "Up to 8 eV, the mean ε₂ of the transitions between bands has local peaks of 41 at 0.8 eV and 42 at 1.5 eV. It is already over 1 at 0.3 eV, the lowest energy that is looked at, so no onset is given. A clear window, in which it stays under 1 just above the plasmon, is looked for only where the plasmon lies under 5 eV.", "At 633 nm, by axis, ε is −5.3 + 27i across c and 11 + 23i along c. Depending on the polarisation, it reflects 62% across c and 51% along c, a contrast of 11 points.", "The absorption of a small sphere of it in water has no strong, clear peak between 0.5 and 5 eV, but rises to 59 μm² per μm³ by 5 eV. The sphere's plasmon needs ε₁ near −3.5 and a small ε₂.", "From 1.56 eV to 2.59 eV, ε₁ is negative for one polarisation and positive for another. But to count as hyperbolic it has to be larger in size than ε₂ in both, and no such range is 0.05 eV wide. Within that stretch it comes nearest at 1.96 eV, where ε is −5.3 + 27i across c and 11 + 23i along c."]}, "run_times": {"this_property": ["r²SCAN single point with independent-particle optics (5 atoms, 512 k-points, 81 bands, k·p interpolation between the k-points): 54 s on 4 vCPUs (AMD EPYC)."]}}